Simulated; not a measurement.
{"formula": "BiSnSbO6", "space_group": "P312", "property": "point defect", "of": {"defect": "Ho on Bi's site"}, "method": {"name": "r²SCAN supercell at one k-point, searched from several starting structures in PBEsol, corrected for its size, and set against HSE06's band edges, with the 4f electrons of Ho held in the core, as many as Ho³⁺ has", "program": "VASP 6.6.1, with our DFT code for the band edges and the permittivity, and pydefect 0.10.1 for the correction", "known_error": "This sort of defect wasn't checked systematically, but donors' levels deeper than 0.1 eV were 0.4 eV from measured ones on average, and anion vacancies' 0.6 eV; any level at which the 4f shell of Ho gains or loses an electron is missing, and so is any charge that needs one; formation energies were 0.5 eV off for Schottky and Frenkel pairs, nearly all in halides, and a like calculation of neutral oxygen vacancies was 0.8 eV off."}, "notes": ["Charges from +2 to −2 were calculated, in a supercell of 72 atoms whose images lie 9.9 Å apart. There, at one mean-value k-point, away from Γ, VASP relaxed 15 defect structures with PBEsol, and then, with r²SCAN, the best at each charge that the defect held. A relaxation stops, often at its first step in the second functional, once it is predicted to gain under 4 meV more in the first or 8 meV in the second, and that gain is counted. One that runs out of steps may have up to 50 meV left. The size correction (after Kumagai and Oba) uses a static permittivity of 23 to 25 by axis.", "The 4f electrons of Ho are held in the core, so any band edge, level or trapping that they would bring is left out.", "O₂ is taken as no richer than at 1000 K and 1 bar, and all else is at 0 K.", "An electron that might trap itself beside it wasn't sought. Only the nearest neighbours are listed, so longer bonds may be left out. In such a compound of Bi, HSE06's gap may be too wide as well as too narrow, and the levels' depths err with it. The edges' error also passes into the formation energies of charged states, and of those with a shallow or localised carrier.", "The remaining notes are on the crystal's structure and ground state.", "With spin–orbit coupling a gap in r²SCAN is usually too narrow, so it needn't be nearer the real one than the gap without."], "caution": "Some of these results are doubtful; see the notes after them.", "structure": {"cell": {"a": 5.357, "c": 4.965}, "sites": [["Bi", "1a", 0, 0, 0], ["Sn", "1d", "1/3", "2/3", 0.5], ["Sb", "1f", "2/3", "1/3", 0.5], ["O", "6l", 0.3697, 0.01, 0.2791]], "relaxed_in": "r²SCAN", "starting_structure": "a calculated one, made by putting other elements into a structure from the Materials Project or the Crystallography Open Database and relaxing it with the learned potential PET-OMat"}, "values": {"host_band_gap_eV": 3.45, "stable_charges": [0], "transition_levels": [], "formation_energy_with_fermi_level_at_valence_band_top_eV": {"0": 0.14}, "formation_energy_with_fermi_level_in_mid_gap_eV": 0.14, "growth_for_these_energies": {"favours_the_defect": "most", "chemical_potentials_from_elements_at_0_K_eV": {"Ho": -8.58, "Bi": -1.73}, "in_equilibrium_with": ["the phases into which the crystal would decompose, in its place", "solid BiSbO₄ from the Materials Project", "solid HoSbO₄ from the Materials Project"]}}, "ground_state": {"method": "r²SCAN", "program": "our DFT code", "energy_above_hull_meV_per_atom": 30, "magnetic_order": "none"}, "notes_on_the_results": {"notes": ["Aligned by the mean electrostatic potential, HSE06's valence-band top lies 0.48 eV below r²SCAN's, and its conduction-band bottom 0.21 eV above r²SCAN's, whose gap is 2.76 eV with the supercell's settings. These values leave out spin–orbit coupling, which narrows the ground state's gap by 0.39 eV. Unless it is said below, a deep level stays put while those edges move, so its depth changes by that edge's shift.", "The defect is neutral at every Fermi level, with no level in the gap.", "At a charge of 0, it has 6 O at 2.32 Å, where Bi had 6 O at 2.40 Å.", "These energies put the crystal 30 meV per atom above its competing phases of other formulas, which is within the functional's error, so it is taken as level with them, which narrows the chemical potentials' range or fixes them.", "With the Fermi level at the valence-band top, the formation energy is 1.87 eV at a charge of +2. By these runs that charge is never stable, and in a larger cell the defect may not keep it.", "Another form of this crystal is 1 meV per atom lower, so this one may be unstable to a distortion that this supercell can't hold.", "The remaining notes are on the crystal's structure and ground state.", "Without spin–orbit coupling, a wide gap in r²SCAN of an oxide of Bi is typically within about 10% of the measured edge of absorption."]}, "run_times": {"this_property": ["Our DFT code, r²SCAN single point (9 atoms, 96 k-points): 7 s on 4 vCPUs (AMD EPYC).", "Our DFT code, HSE06 single point with band energies (9 atoms, 96 k-points, bands at 2 k-points): 46 s on 16 vCPUs (Intel Xeon).", "Our DFT code, r²SCAN single point with band energies (9 atoms, 150 k-points, bands at 4 k-points): 14 s on 4 vCPUs (Intel Xeon).", "Our DFT code, r²SCAN DFPT Γ-point phonons, permittivity and Born charges with their ground state (9 atoms, 96 k-points, further k-points of its own for the field's response): 39 s on 16 vCPUs (Intel Xeon).", "pydefect, finite-size charge corrections, 15 runs: 2 to 3 s each on 4 vCPUs (AMD EPYC), summing to 38 s.", "Its runs, timed or not, include those on the perfect crystal, and any on an element, but not those behind its hull of competing phases."]}}